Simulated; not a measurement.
{"material": "amorphous As₅Te₅₈Se₃₇", "nominal_atomic_percent": {"As": 5.0, "Se": 37.0, "Te": 58.0}, "how_its_cells_were_made": "A learned potential (a NEP) cooled 6 melts of about 100 atoms (starting temperature 1200 K) at 0.7 K/ps, under 0.3 GPa, and another, PET-MAD, annealed them. VASP, in r²SCAN+rVV10 without spin, then relaxed each glass's atoms and volume at 0 K. The melts were cooled under a load, which was chosen to bring six trial glasses near their measured densities. So fast a quench leaves more disorder than a real glass has, and the composition may really crystallise or unmix.", "cells": 6, "density": {"method": "The volume that VASP's r²SCAN+rVV10 gave after the learned potential's quench.", "known_error": "It was about 4% under the measured density in 32 chalcogenide glasses and films.", "g_per_cm3": 5.27}, "thermal_conductivity": {"method": "Calculated by the harmonic theory of Allen and Feldman, in r²SCAN+rVV10 without spin, by our plane-wave PAW DFT code. That relaxed each cell's atoms again at its volume, to 0.003 eV/Å, and found its force constants by perturbation theory, at 300 eV and Γ. They were interpolated to 4×4×4 wavevectors, with the long-ranged forces of the Born charges. Those forces are left out in cells 3, 5 and 6, where the filled and empty levels at that k-point, which may be a defect's, lie within 0.5 eV, and the levels there are smeared by 0.05 eV. A mode's diffusivity sums its couplings to the others by the heat flux, and we gave that sum's delta function a Gaussian's standard deviation of 0.27 to 0.28 meV, which is four spacings of the lower half of the modes. The modes have Bose–Einstein statistics, and the structure is frozen at every temperature. Anharmonicity, the long free paths of sound waves, any electrons' heat and a film's interfaces are left out.", "known_error": "It usually reads low, and it failed its check on changes. For about 35 chalcogenide glasses and films at room temperature, it gave a median of about 0.75 of the measured value, and 0.6 to 1.15 for eight in ten. Most bulk selenides read about 0.7, as did Ge₂Sb₂Te₅, the best-measured film, while one laboratory's films and two Te-rich glasses mostly read high. It followed the changes among bulk Ge–Ga–Se glasses, but among like tellurides it did worse than assuming none. Other temperatures are unchecked, and many such glasses soften or crystallise below 600 K.", "numerical_tests": "In tests on about ten chalcogenide cells, another k-point moved the value at 300 K by up to 4%, and the recommended 500 eV by about 1% at most. Leaving out the Born charges' forces lowered it by 2 to 6%. VASP's force constants, with our own sum, gave 7% more in one cell. Twice the atoms moved GeSe₂'s by −1 ± 3%.", "at_300_k_w_per_m_k": 0.141, "its_standard_error_over_the_cells": 0.002, "by_cell_at_300_k_w_per_m_k": {"1": 0.141, "2": 0.134, "3": 0.144, "4": 0.149, "5": 0.134, "6": 0.146}, "thermal_diffusivity_at_300_k_mm2_per_s": 0.118, "by_temperature_w_per_m_k": {"100 K": 0.134, "150 K": 0.138, "200 K": 0.14, "250 K": 0.141, "300 K": 0.141, "400 K": 0.142, "500 K": 0.142, "600 K": 0.142}, "notes_on_the_results": {"cautions": ["Cell 1: It had an imaginary mode of 4.1 cm⁻¹ at Γ, and was pushed along that and relaxed again."]}}, "minimum_thermal_conductivity": {"method": "Cahill and Pohl's formula, for comparison, with the speeds of sound from Voigt's averages of VASP's r²SCAN+rVV10 elastic constants. For those a learned potential proposed how the ions follow a strain.", "known_error": "It reads high. For about 35 chalcogenides, the value at 300 K was a median 1.3 times the measured one, and 1.1 to 2.1 for eight in ten. Such cells' Young's moduli average about 14% under the measured ones, so the speeds are probably a little low.", "longitudinal_and_transverse_speeds_km_per_s": [2.12, 1.13], "at_300_k_w_per_m_k": 0.23, "at_high_temperature_w_per_m_k": 0.23}, "thermodynamics": {"method": "Our harmonic sums over the same r²SCAN+rVV10 modes of our DFT code, at constant volume.", "known_error": "They weren't checked against measurements. They leave out anharmonicity, expansion, the glass transition and the configurational entropy.", "heat_capacity_j_per_g_k": {"100 K": 0.189, "150 K": 0.21, "200 K": 0.219, "250 K": 0.224, "300 K": 0.227, "400 K": 0.229, "500 K": 0.231, "600 K": 0.232}, "vibrational_entropy_at_300_k_j_per_k_and_mole_of_atoms": 48.9, "zero_point_energy_mev_per_atom": 19.1}, "vibrations": {"method": "Our sums over the same harmonic r²SCAN+rVV10 modes and Allen–Feldman diffusivities of our DFT code, with the cells pooled. A participation ratio is 1 where all atoms share a mode's energy equally.", "known_error": "They weren't checked against measurements. In four cells of various glasses, VASP's wavenumbers agreed within about 5 cm⁻¹ (root mean square). So small a cell describes the lowest band poorly, and overstates a localised mode's participation ratio.", "columns": ["per cent of the modes", "their mean diffusivity in mm²/s", "per cent of the conductivity at 300 K", "their mean participation ratio at Γ", "per cent of the infrared intensity at Γ, by the Born charges of cells 1, 2 and 4"], "by_wavenumber_per_cm": {"0 to 20": [4.2, 0.427, 15.6, 0.43, 1.0], "20 to 40": [13.4, 0.251, 29.1, 0.5, 5.3], "40 to 60": [15.6, 0.18, 24.4, 0.48, 8.0], "60 to 80": [14.3, 0.128, 15.8, 0.43, 12.1], "80 to 100": [11.1, 0.084, 8.0, 0.34, 12.3], "100 to 120": [7.6, 0.047, 3.0, 0.21, 11.5], "120 to 140": [4.5, 0.029, 1.1, 0.12, 12.2], "140 to 160": [5.6, 0.021, 1.0, 0.1, 6.9], "160 to 180": [6.4, 0.015, 0.8, 0.09, 7.8], "180 to 200": [6.1, 0.013, 0.6, 0.08, 10.0], "200 to 220": [5.2, 0.01, 0.4, 0.07, 6.5], "220 to 240": [2.9, 0.004, 0.1, 0.05, 3.1], "240 to 260": [2.2, 0.003, 0.0, 0.04, 2.8], "260 to 280": [0.9, 0.002, 0.0, 0.04, 0.6], "280 to 300": [0.1, 0.0, 0.0, 0.03, 0.0]}}, "dielectric_response": {"method": "Perturbation theory in r²SCAN+rVV10 by our DFT code, on one shifted k-point, with the ions' part from the harmonic modes at Γ. One soft mode can dominate that part in a cell, so these are medians over cells 1, 2 and 4.", "known_error": "These weren't checked against measurements, and defect levels in a quenched cell's gap can inflate them. In 99 chalcogenide cells the electronic constant was a median 6% above that of a method in VASP, and the static one 9%. In cells 1, 2 and 4, the program warned that the k-points may be too few for this response.", "electronic_dielectric_constant": 14.6, "static_dielectric_constant": 31.1, "mean_born_charges_e": {"As": 1.68, "Se": -1.23, "Te": 0.63}}, "run_times": ["r²SCAN+rVV10 relaxation, perturbation theory with a field and Allen–Feldman sums in our DFT code, 3 runs (99 to 101 atoms): 3,303 to 6,946 s each on 16 vCPUs (AMD EPYC).", "r²SCAN+rVV10 relaxation, perturbation theory and Allen–Feldman sums in our DFT code, 3 runs (99 to 101 atoms): 3,205 to 3,525 s each on 16 vCPUs (AMD EPYC)."]}